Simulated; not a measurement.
{"formula": "Ba6RhPt", "space_group": "Amm2", "property": "magnetic ground state among collinear orders", "method": {"name": "r²SCAN+rVV10", "program": "dft", "known_error": "On metals with no moment on V to Ni or in an f shell in our tests, it told rightly whether a magnet has a net moment or is an antiferromagnet in 4 of 7, gave moments to 7 of 18 that have no magnetic order, and made weak magnets' moments several times too large. Its competing phases and elements may have used any of our builds. Put on one zero, their energies agreed within 0.13 meV per atom in nine of ten, but about one magnetic run in fifty ended in another state."}, "notes": ["The values with spin–orbit coupling rest on a further run, with no atom moved and the spins started along c. All the others leave it out.", "r²SCAN+rVV10 can give a metal moments that are too large, or that the real one lacks, and can choose the wrong order."], "caution": "Some of these results are doubtful; see the notes after them.", "values": {"magnetic_order": "ferromagnetic", "kind_of_order_is_decided_in_this_method": true, "net_moment_μB_per_formula_unit": 0.34, "magnetisation_T": 0.011, "spin_polarisation_at_fermi_level_percent": -12, "with_spin_orbit": {"net_spin_moment_μB_per_formula_unit": 0.47}, "without_it_on_the_same_k_points": {"net_spin_moment_μB_per_formula_unit": 0.47}, "list_of_orders": [{"order": "parallel spins", "energy_meV_per_magnetic_atom": 0}, {"order": "no moments", "energy_meV_per_magnetic_atom": 26}]}, "structure": {"cell": {"a": 10.733, "b": 4.342, "c": 14.687}, "sites": [["Ba", "2a", 0, 0, 0], ["Ba", "2b", 0.5, 0, 0.1931], ["Ba", "4c", 0.1702, 0, 0.7491], ["Ba", "4c", 0.3241, 0, 0.4505], ["Rh", "2a", 0, 0, 0.3579], ["Pt", "2b", 0.5, 0, 0.8432]], "relaxed_in": "r²SCAN+rVV10", "starting_structure": "a calculated one from the Open Quantum Materials Database"}, "ground_state": {"method": "r²SCAN+rVV10", "program": "dft", "energy_above_hull_meV_per_atom": 51}, "notes_on_the_results": {"notes": ["By their coarse meshes of k-points, the list's energies can be several meV off.", "The polarisation is averaged over about 0.1 eV, and is negative since it favours the minority spin.", "Another structure of this formula, one from Alexandria in space group R-3, lies 21 meV per atom below the crystal.", "The moment lies between the atoms.", "This is the lowest state found from 11 collinear starts. The list's distances and energies, per Rh, are from rougher runs with fewer k-points, on the structure relaxed from parallel spins. With the two compared states relaxed and with the full k-points, the best other state lies 25 meV per Rh higher. Most of the moment lies outside the spheres of the atoms that count as magnetic, so these energies aren't couplings between those atoms' spins.", "Its states at the Fermi level have no value with spin–orbit coupling, since the ground state and the further runs with it and without it don't all have the same net moment, which may or may not be the coupling's doing."]}}